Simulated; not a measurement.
{"formula": "HfCoAl", "space_group": "P-62m", "property": "plasma frequency and Fermi velocity", "method": {"name": "r²SCAN", "program": "The DFT code and BoltzTraP2 26.3.1", "known_error": "In our tests on 28 metals, its plasma frequencies missed the measured ones by 13% in the median and were mostly too high, most of all in the magnets Fe and FeSn, at 1.7 and 2.6 times the measured."}, "notes": ["BoltzTraP2 interpolated the bands from 435 irreducible k-points. The sums over the Fermi surface are at 300 K, without spin–orbit coupling. The plasma frequency is Drude's, unscreened. All electrons are taken to have one mean free path λ, which isn't calculated. Correlations that make electrons heavier are left out.", "These are the figures of the magnetic order that is given, and can change much with that order.", "The remaining notes are on the crystal's structure and ground state.", "r²SCAN puts the magnetic metals Cr, Fe and Co too low in energy beside many of their compounds, so one that has been made can seem unstable, most of all where that element is among its competing phases.", "r²SCAN can give a metal moments that are too large, or that the real one lacks, and can choose the wrong order."], "caution": "The crystal's structure or ground state is in some doubt; see the notes after the results.", "values": {"plasma_frequency_eV": 2.64, "rms_fermi_velocity_1e5_m_per_s": 2.69, "resistivity_times_mean_free_path_1e-16_ohm_m2": 21.1, "lowest_plasma_frequency_eV": 2.16, "highest_plasma_frequency_eV": 3.41, "resistivity_times_mean_free_path_along_best_axis_1e-16_ohm_m2": 14.6, "resistivity_times_mean_free_path_along_worst_axis_1e-16_ohm_m2": 27.1, "spin_polarisation_of_current_percent": 10}, "structure": {"cell": {"a": 6.993, "c": 3.258}, "sites": [["Hf", "3f", 0.405, 0, 0], ["Co", "1a", 0, 0, 0], ["Co", "2d", "1/3", "2/3", 0.5], ["Al", "3g", 0.743, 0, 0.5]], "relaxed_in": "r²SCAN", "starting_structure": "a calculated one from the Open Quantum Materials Database"}, "ground_state": {"method": "r²SCAN", "program": "dft", "energy_above_hull_meV_per_atom": 11, "magnetic_order": "ferrimagnetic", "kind_of_order_is_decided_in_this_method": false}, "notes_on_the_results": {"notes": ["The plasma frequency is 2.16 eV in the ab plane and 3.41 along c, with a root mean square of 2.64.", "The resistivity times λ is 27.1 × 10⁻¹⁶ Ω m² in the ab plane and 14.6 along c, with a harmonic mean of 21.1.", "The mean plasma frequency is 1.96 eV for the majority spin and 1.77 eV for the minority spin, which add in squares. In these sums the two spins have 0.28 and 0.29 states per eV and atom, with root-mean-square velocities of 2.84 and 2.53 × 10⁵ m/s. With one relaxation time, the current's spin polarisation is 10%, in favour of the majority spin.", "The remaining notes are on the crystal's structure and ground state.", "The magnetic order is undecided, since most of the net moment is that of Co spins, alone or in chains or layers, on which the other spins' couplings largely cancel, and no order was obtained that differs only in that these alternate."]}, "run_times": {"this_property": ["r²SCAN single point with band energies, 5 runs (9 atoms, 720 k-points, spin-polarised): from 27 s (bands at 72 k-points) to 60 s (bands at 320 k-points) on 16 vCPUs (AMD EPYC), summing to 3.7 min.", "BoltzTraP2, band interpolation and Boltzmann transport, 3 runs (9 atoms, 9 bands): from 6 s (72 irreducible k-points) to 7 s (435 irreducible k-points) on 4 vCPUs (AMD EPYC), summing to 20 s.", "Together these used 61 vCPU-minutes."]}}